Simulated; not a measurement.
{"formula": "SrFeCuAs2", "space_group": "I-4m2", "property": "band gap", "method": {"name": "HSE06, without phonons or spin–orbit coupling", "program": "dft", "known_error": "In our tests HSE06 closed several narrow gaps, of up to 0.3 eV, and an optical one of 0.75 eV. A zero can also be false where the real crystal has a lower symmetry."}, "notes": ["The run keeps the crystal's symmetry, so it could miss a gap that needs orbitals or charges to order.", "The remaining notes are on the crystal's structure and ground state.", "r²SCAN can give a metal moments that are too large, or that the real one lacks, and can choose the wrong order."], "values": {"band_gap_eV": 0.0}, "structure": {"cell": {"a": 4.003, "c": 12.407}, "sites": [["Sr", "2a", 0, 0, 0], ["Fe", "2c", 0, 0.5, 0.25], ["Cu", "2d", 0, 0.5, 0.75], ["As", "4e", 0, 0, 0.3612]], "relaxed_in": "r²SCAN", "starting_structure": "a calculated one from the Alexandria database"}, "ground_state": {"method": "r²SCAN", "program": "dft", "energy_above_hull_meV_per_atom": 0, "band_gap_eV": 0.0, "magnetic_order": "antiferromagnetic"}, "run_times": {"this_property": ["HSE06 single point with band energies (10 atoms, 90 k-points, bands at 9 k-points, spin-polarised): 78 s on 16 vCPUs (AMD EPYC).", "HSE06 single point (10 atoms, 90 k-points, spin-polarised): 35 s on 16 vCPUs (AMD EPYC).", "Together these used 30 vCPU-minutes."]}}